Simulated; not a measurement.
{"formula": "SrZn", "space_group": "Cmcm", "property": "magnetic ground state among collinear orders", "method": {"name": "r²SCAN", "program": "dft", "known_error": "On metals with no moment on V to Ni or in an f shell in our tests, it told rightly whether a magnet has a net moment or is an antiferromagnet in 4 of 7, gave moments to 7 of 18 that have no magnetic order, and made weak magnets' moments several times too large. Its competing phases and elements may have used any of our builds. Put on one zero, their energies agreed within 0.13 meV per atom in nine of ten, but about one magnetic run in fifty ended in another state."}, "notes": ["The moments are spins alone, and a site's is that within a sphere whose radius is about 0.4 of its atom's shortest bond."], "caution": "Some of these results are doubtful; see the notes after them.", "values": {"magnetic_order": "antiferromagnetic", "kind_of_order_is_decided_in_this_method": true, "net_moment_μB_per_formula_unit": 0.0, "site_moments_μB": {"Sr": [0.01, -0.01], "Zn": [0.04, -0.04]}, "list_of_orders": [{"order": "the ground state's order (spins opposed in all of the Zn–Zn pairs at 2.59 Å)", "energy_meV_per_magnetic_atom": -12.9}, {"order": "spins opposed in all of the Sr–Sr pairs at 4.03 Å and half at 4.10 Å", "energy_meV_per_magnetic_atom": -0.6}, {"order": "parallel spins", "energy_meV_per_magnetic_atom": 0}]}, "structure": {"cell": {"a": 4.905, "b": 11.244, "c": 4.544}, "sites": [["Sr", "4c", 0, 0.144, 0.25], ["Zn", "4c", 0, 0.4483, 0.25]], "relaxed_in": "r²SCAN", "starting_structure": "a calculated one from the Alexandria database"}, "ground_state": {"method": "r²SCAN", "program": "dft", "energy_above_hull_meV_per_atom": null}, "notes_on_the_results": {"notes": ["By their coarse meshes of k-points, the list's energies can be several meV off.", "Spins are opposed in all of the Zn–Zn pairs at 2.55 Å. Each spin is spread over several atoms or lies between them. The spin density's absolute value adds up to 0.46 μB per formula unit, and the moments within atomic spheres, without their signs, to 0.05. The state that counts as parallel spins has a net moment of 0.15 μB per formula unit. DFT often gives a metal weak moments that the real one lacks, so this one's may not be real.", "This is the lowest state found from 17 collinear starts. The list's distances and energies, per Zn, are from rougher runs with fewer k-points, on the structure relaxed from parallel spins. With the two compared states relaxed and with the full k-points, this state lies 14.9 meV per Zn below parallel spins. Most of the moment lies outside the spheres of the atoms that count as magnetic, so these energies aren't couplings between those atoms' spins. The list leaves out the starts that lost their opposed spins, or that were compared only on other k-points, and some higher states. On the structure relaxed from parallel spins, this order lies 8.3 meV per Zn below them with the full k-points, and 8.4 below them with a finer mesh."]}}